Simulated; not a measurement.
{"formula": "Rb3CePu3S8", "space_group": "R-3m", "property": "plasma frequency and Fermi velocity", "method": {"name": "r²SCAN+rVV10", "program": "The DFT code and BoltzTraP2 26.3.1", "known_error": "In our tests on 28 metals, its plasma frequencies missed the measured ones by 13% in the median and were mostly too high, most of all in the magnets Fe and FeSn, at 1.7 and 2.6 times the measured."}, "notes": ["BoltzTraP2 interpolated the bands from 146 irreducible k-points. The sums over the Fermi surface are at 300 K, without spin–orbit coupling. The plasma frequency is Drude's, unscreened. All electrons are taken to have one mean free path λ, which isn't calculated. Correlations that make electrons heavier are left out.", "In reality an actinide's 5f bands are much changed by spin–orbit coupling and by correlation, which are left out, so these figures are only a rough guide wherever those bands reach the Fermi level.", "These are the figures of the magnetic order that is given, and can change much with that order.", "Where Ce's 4f states lie at the Fermi level, their correlation can make the real velocity and plasma frequency far lower.", "The remaining notes are on the crystal's structure and ground state.", "r²SCAN leaves the 4f electron of trivalent Ce at the Fermi level, which can make an insulator a metal. A partly filled 4f shell has several states in r²SCAN, and a calculation can end in one that is up to 0.1 eV per atom above the lowest.", "A partly filled 5f shell has several states in r²SCAN, and a calculation can end in one that is up to 0.1 eV per atom above the lowest, with another gap and another ranking of the magnetic orders.", "r²SCAN+rVV10 can give a metal moments that are too large, or that the real one lacks, and can choose the wrong order."], "caution": "Some of these results are doubtful; see the notes after them.", "structure": {"cell": {"a": 8.233, "c": 22.953}, "sites": [["Rb", "9d", 0.5, 0, 0.5], ["Ce", "3a", 0, 0, 0], ["Pu", "9e", 0.5, 0, 0], ["S", "6c", 0, 0, 0.2687], ["S", "18h", 0.166, 0.834, 0.6034]], "relaxed_in": "r²SCAN+rVV10", "starting_structure": "a calculated one from the Alexandria database"}, "values": {"plasma_frequency_eV": 0.24, "rms_fermi_velocity_1e5_m_per_s": 0.22, "resistivity_times_mean_free_path_1e-16_ohm_m2": 266, "lowest_plasma_frequency_eV": 0.05, "highest_plasma_frequency_eV": 0.29, "resistivity_times_mean_free_path_along_best_axis_1e-16_ohm_m2": 184, "resistivity_times_mean_free_path_along_worst_axis_1e-16_ohm_m2": null, "spin_polarisation_of_current_percent": 100}, "ground_state": {"method": "r²SCAN+rVV10", "program": "dft", "energy_above_hull_meV_per_atom": 11, "magnetic_order": "ferromagnetic", "kind_of_order_is_decided_in_this_method": false}, "notes_on_the_results": {"notes": ["The plasma frequency is 0.29 eV in the ab plane and 0.05 along c, with a root mean square of 0.24.", "The resistivity times λ is 184 × 10⁻¹⁶ Ω m² in the ab plane and 2400 along c, with a harmonic mean of 266. A product of over 999 isn't given as a value, since it is only rough, and the k-mesh's noise can make it far too low.", "The mean plasma frequency is 0.24 eV for the majority spin and 0.00 eV for the minority spin, which add in squares. In these sums the two spins have 1.36 and 0.00 states per eV and atom. With one relaxation time, the current's spin polarisation is 100%, in favour of the majority spin.", "A plasma frequency under 0.2 eV may be mostly the k-mesh's noise.", "The remaining notes are on the crystal's structure and ground state.", "The ground state's moments on plutonium are the spins alone, without the orbital moments that spin–orbit coupling brings. The real moments on plutonium, and their order, may be quite different, or they may vanish.", "The magnetic order is undecided, since the lowest states are too close to rank with confidence.", "The ground state's Fermi level lies less than 0.1 eV below a gap of about 0.5 eV, with 1 hole between them for every 15 atoms. r²SCAN puts the filled 5f levels of plutonium too high and the empty ones too low, which can close a gap, and then makes its magnetic order unreliable."]}, "run_times": {"this_property": ["r²SCAN+rVV10 single point with band energies, 5 runs (15 atoms, 6×6×6 k-mesh, spin-polarised): from 76 s (bands at 55 k-points) to 4.4 min (bands at 320 k-points) on 16 vCPUs, summing to 13 min.", "BoltzTraP2, band interpolation and Boltzmann transport, 3 runs (15 atoms, 6 bands): from 2 s (146 irreducible k-points) to 3 s (55 irreducible k-points) on 4 vCPUs (AMD EPYC), summing to 8 s.", "Together these used 3.6 vCPU-hours."]}}